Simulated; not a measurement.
{"formula": "Pt12CuIn3", "space_group": "P4/mmm", "property": "relaxed structure and formation energy", "method": {"name": "r²SCAN", "program": "our DFT code", "known_error": "On alloys and other crystals with few anions or none in our tests, it missed measured formation enthalpies by 0.05 eV per atom and volumes by 1.5% on average. Its competing phases and elements may have used any of our builds. Put on one zero, their energies agreed within 0.13 meV per atom in nine of ten, but about one magnetic run in fifty ended in another state."}, "notes": ["A learned potential took the relaxation's first steps, and DFT finished it. No distortion of lower symmetry was looked for, except any that an order of spins or orbitals brings, so the crystal may be unstable against one.", "The values with spin–orbit coupling rest on a further run, with no atom moved. All the others leave it out. In our tests on six compounds, our DFT code and VASP differed by 0.01 eV per atom on average in the coupling's effect on the formation energy.", "The hull is built from a list of measured and predicted phases of these elements, in the same method. Most of those were relaxed by a learned potential and then loosely by DFT, which in a few left the potential's cell as it was.", "In our tests the cohesive energies of 22 transition metals missed by 0.4 eV per atom on average, and a compound carries its elements' errors in proportion.", "The states at the Fermi level are averaged over about 0.1 eV.", "A label such as Pt1 counts that element's sites, in the structure's order.", "The formation energy is relative to fcc Pt, fcc Cu and tetragonal In.", "Our list of phases has no other structure of this formula, so none was compared."], "structure": {"cell": {"a": 3.988, "c": 15.845}, "sites": [["Pt", "1a", 0, 0, 0], ["Pt", "1b", 0, 0, 0.5], ["Pt", "2g", 0, 0, 0.245], ["Pt", "4i", 0, 0.5, 0.117], ["Pt", "4i", 0, 0.5, 0.3722], ["Cu", "1c", 0.5, 0.5, 0], ["In", "1d", 0.5, 0.5, 0.5], ["In", "2h", 0.5, 0.5, 0.2443]], "relaxed_in": "r²SCAN", "before_relaxation": {"source": "a calculated one from the Alexandria database", "space_group": "P4/mmm", "cell": {"a": 4.038, "c": 15.919}, "sites": [["Pt", "1a", 0, 0, 0], ["Pt", "1b", 0, 0, 0.5], ["Pt", "2g", 0, 0, 0.2447], ["Pt", "4i", 0, 0.5, 0.1169], ["Pt", "4i", 0, 0.5, 0.3721], ["Cu", "1c", 0.5, 0.5, 0], ["In", "1d", 0.5, 0.5, 0.5], ["In", "2h", 0.5, 0.5, 0.2441]]}}, "values": {"formation_energy_eV_per_atom": -0.343, "energy_above_hull_meV_per_atom": 18, "cohesive_energy_eV_per_atom": 5.3, "band_gap_eV": 0.0, "states_at_fermi_level_per_eV_per_atom": 0.96, "unenhanced_sommerfeld_coefficient_mJ_per_K2_per_mol_of_atoms": 2.27, "density_g_per_cm3": 18.12, "volume_Å3_per_atom": 15.75, "magnetic_order": "none", "formation_energy_with_spin_orbit_eV_per_atom": -0.312, "band_gap_with_spin_orbit_eV": 0.0, "states_at_fermi_level_with_spin_orbit_per_eV_per_atom": 0.93, "dimensions_of_bonding": 3, "is_polar": false, "nearest_neighbours_Å": {"Pt–Cu": 2.72, "Pt–Pt": 2.72, "Pt–In": 2.82}, "neighbours": {"Pt1": "8 Pt at 2.72 Å and 4 Cu at 2.82 Å [cuboctahedron]", "Pt2, Pt3 and Pt5": "4 In at 2.82 to 2.84 Å and 8 Pt at 2.82 to 2.84 Å [cuboctahedron]", "Pt4": "8 Pt (2 at 2.72, 4 at 2.82 and 2 at 2.84 Å), 2 Cu at 2.72 Å and 2 In at 2.84 Å [cuboctahedron]", "Cu": "12 Pt (8 at 2.72 and 4 at 2.82 Å) [cuboctahedron]", "In1 and In2": "12 Pt at 2.82 to 2.84 Å [cuboctahedron]"}, "shortest_distances_of_other_pairs_Å": {"Cu–In": 3.87, "Cu–Cu": 3.99, "In–In": 3.99}, "lowest_mixture_of_other_formulas": [{"formula": "Pt3In", "space_group": "Pm-3m", "share_of_atoms": 0.75, "formation_energy_eV_per_atom": -0.433, "structure_is_from": "the Materials Project"}, {"formula": "Pt3Cu", "space_group": "Cmmm", "share_of_atoms": 0.25, "formation_energy_eV_per_atom": -0.141, "structure_is_from": "Alexandria"}], "energy_above_that_mixture_meV_per_atom": 18}, "notes_on_the_results": {"notes": ["The relaxed crystal is itself among the listed phases, one from Alexandria.", "No lower state came from starting with parallel or opposed spins."]}, "run_times": {"relaxation_and_ground_state": ["The learned potential PET-MAD, first guess at the structure, which DFT may not use (16 atoms): 17 s on 4 vCPUs (AMD EPYC).", "Our DFT code, r²SCAN single point, 2 runs (16 atoms): 23 s (32 k-points, spin-polarised) and 25 s (243 k-points, light settings) on 4 vCPUs (Intel Xeon).", "Our DFT code, r²SCAN single point, 12 runs (16 atoms): from 7 s to 39 s (both of those: 243 k-points, spin-polarised, light settings) on 16 vCPUs, summing to 4.3 min.", "Our DFT code, r²SCAN relaxation (16 atoms, 196 k-points, 4 steps): 15 s on 16 vCPUs (Intel Xeon).", "Our DFT code, r²SCAN single point with band energies (16 atoms, 196 k-points, bands at 111 k-points): 29 s on 16 vCPUs (Intel Xeon).", "Our DFT code, r²SCAN single point with density of states (16 atoms, 98 k-points, 784-point k-mesh for the density of states): 21 s on 16 vCPUs (Intel Xeon).", "Our DFT code, r²SCAN+SOC single point with density of states (16 atoms, 98 k-points, 784-point k-mesh for the density of states): 33 s on 16 vCPUs (AMD EPYC).", "Together these used 99 vCPU-minutes."]}}